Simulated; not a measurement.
{"formula": "YFePdSi2", "space_group": "I-4m2", "property": "altermagnetism and spin splitting", "method": {"name": "r²SCAN", "program": "dft", "known_error": "Its classing of a given order agreed with a second analysis for all 137 antiferromagnets in our tests, so it is as sure as the calculated order and structure."}, "notes": ["The remaining notes are on the crystal's structure and ground state.", "r²SCAN puts the magnetic metals Cr, Fe and Co too low in energy beside many of their compounds, so one that has been made can seem unstable, most of all where that element is among its competing phases.", "r²SCAN can give a metal moments that are too large, or that the real one lacks, and can choose the wrong order."], "structure": {"cell": {"a": 4.083, "c": 9.801}, "sites": [["Y", "2a", 0, 0, 0], ["Fe", "2c", 0, 0.5, 0.25], ["Pd", "2d", 0, 0.5, 0.75], ["Si", "4e", 0, 0, 0.377]], "relaxed_in": "r²SCAN", "starting_structure": "a calculated one from the Open Quantum Materials Database"}, "values": {"is_altermagnet": false, "largest_spin_moment_within_a_sphere_μB": 2.3}, "ground_state": {"method": "r²SCAN", "program": "dft", "energy_above_hull_meV_per_atom": 26, "magnetic_order": "antiferromagnetic"}, "notes_on_the_results": {"notes": ["In the calculated order, spins are opposed in all of the Fe–Fe pairs at 4.08 Å and in half at 5.69 Å. The real crystal's pattern can be another.", "It isn't an altermagnet, since a translation takes one spin's atoms to the other's, which makes the two spins' bands the same at every k-point. None of the orders that were searched is one."]}}